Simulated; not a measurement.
{"formula": "CaZrGe2O7", "space_group": "C2", "property": "effective masses", "method": {"name": "r²SCAN without spin–orbit coupling or phonons, as the bare bands' conductivity masses, averaged over each edge's carriers at 300 K", "program": "The DFT code and BoltzTraP2 26.3.1", "known_error": "We have no test on bands as narrow as its holes', whose masses depend strongly on the functional, and whose real carriers often hop as small polarons, while in our tests the electrons' masses of 12 semiconductors were 8% off HSE06's."}, "notes": ["A carrier's mass is the harmonic mean over directions.", "The distance to the next band is the least at one k-point, among the states within 0.1 eV of the edge.", "The remaining notes are on the crystal's structure and ground state.", "The gap in r²SCAN is typically 20 to 30% too narrow, by our tests."], "structure": {"cell": {"a": 7.001, "b": 8.818, "c": 4.885, "beta": 101.56}, "sites": [["Ca", "2a", 0, 0, 0], ["Zr", "2a", 0, 0.6059, 0], ["Ge", "4c", 0.22, 0.283, 0.4196], ["O", "2b", 0, 0.2141, 0.5], ["O", "4c", 0.1106, 0.7922, 0.2686], ["O", "4c", 0.1903, 0.452, 0.2293], ["O", "4c", 0.2313, 0.6352, 0.7955]], "relaxed_in": "r²SCAN", "starting_structure": "a calculated one from the Open Quantum Materials Database"}, "values": {"electron_mass_mₑ": 0.53, "electron_masses_by_direction_mₑ": {"at 20° from c": 0.45, "at 20° from the normal to the bc plane": 0.54, "along b": 0.64}, "electron_density_of_states_mass_mₑ": 0.52, "effective_density_of_conduction_states_at_300_K_per_cm3": 9.4e+18, "conduction_bottom_at": "Γ", "distance_to_the_next_conduction_band_eV": 0.62, "hole_mass_mₑ": 3.4, "hole_masses_by_direction_mₑ": {"at 31° from a": 1.6, "at 31° from the normal to the ab plane": 7.5, "along b": 11}, "hole_density_of_states_mass_mₑ": 4.9, "effective_density_of_valence_states_at_300_K_per_cm3": 2.7e+20, "valence_top_at": "Γ", "distance_to_the_next_valence_band_eV": 0.12}, "ground_state": {"method": "r²SCAN", "program": "dft", "energy_above_hull_meV_per_atom": 5, "magnetic_order": "none"}, "run_times": {"this_property": ["r²SCAN single point with band energies (11 atoms, 75 k-points, bands at 113 k-points): 22 s on 4 vCPUs (AMD EPYC).", "r²SCAN single point with band energies, 4 runs (11 atoms, 75 k-points): from 10 s (bands at 146 k-points) to 19 s (bands at 320 k-points) on 16 vCPUs (AMD EPYC), summing to 56 s.", "BoltzTraP2, band interpolation and Boltzmann transport (11 atoms, 5 bands, 528 irreducible k-points): 9 s on 4 vCPUs (Intel Xeon).", "Together these used 17 vCPU-minutes."]}}